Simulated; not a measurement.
{"formula": "TiTa2O6", "space_group": "P4_2/mnm", "property": "relaxed structure and formation energy", "method": {"name": "r²SCAN+U (U = 1.4 eV on Ti)", "program": "dft", "known_error": "On oxides and halides with a U in our tests, it missed measured formation enthalpies by 0.03 eV per atom and volumes by 1% on average. Its competing phases and elements may have used any of our builds. Put on one zero, their energies agreed within 0.13 meV per atom in nine of ten, but about one magnetic run in fifty ended in another state."}, "notes": ["A learned potential took the relaxation's first steps, and DFT finished it. No distortion of lower symmetry was looked for, except any that an order of spins or orbitals brings, so the crystal may be unstable against one.", "The values with spin–orbit coupling rest on a further run, with no atom moved and the spins started along c. All the others leave it out.", "The hull is built from a list of measured and predicted phases of these elements, in the same method. Most of those were relaxed by a learned potential and then loosely by DFT, which in a few left the potential's cell as it was.", "The energies of the metals with a U, and of O₂, F₂ and Cl₂, each have a shift that is fitted to measured formation enthalpies.", "A label such as O1 counts that element's sites, in the structure's order.", "The formation energy is relative to Ti's fitted energy, bcc Ta and O₂'s fitted energy.", "Its gap is called direct or indirect in the zone of the magnetic cell, which is twice as large as the crystal's primitive cell and folds its bands.", "In our tests on six oxides and oxyhalides of Ti or V with one d electron, the gap in r²SCAN with a U was 0.1 to 0.7 eV too narrow in three, but about 0.8 too wide in the three whose measured gaps are only 0.1 to 0.2 eV.", "r²SCAN+U can choose the wrong magnetic order, or give one to a crystal that really has none.", "A U can give moments to a compound with one d electron that really has none, as it does the metal SrVO₃, and VO₂, whose ions really pair."], "caution": "Some of these results are doubtful; see the notes after them.", "values": {"formation_energy_eV_per_atom": -3.138, "energy_above_hull_meV_per_atom": 18, "band_gap_eV": 0.43, "gap_is_direct": true, "least_direct_gap_eV": 0.43, "density_g_per_cm3": 7.92, "volume_Å3_per_atom": 11.77, "magnetic_order": "antiferromagnetic", "kind_of_order_is_decided_in_this_method": true, "net_moment_μB_per_formula_unit": 0.0, "formation_energy_with_spin_orbit_eV_per_atom": -3.135, "band_gap_with_spin_orbit_eV": 0.43, "dimensions_of_bonding": 3, "is_polar": false, "nearest_neighbours_Å": {"Ta–O": 1.98, "Ti–O": 2.14}, "neighbours": {"Ti": "6 O (2 at 2.14 and 4 at 2.15 Å) [TiO₆ octahedron, angles 82 to 98°]", "Ta": "6 O (2 at 1.98, 2 at 1.99 and 2 at 2.01 Å) [TaO₆ octahedron, angles 78 to 95°]", "O1": "2 Ta at 2.01 Å and 1 Ti at 2.14 Å", "O2": "2 Ta at 1.98 and 1.99 Å and 1 Ti at 2.15 Å"}, "shortest_distances_of_other_pairs_Å": {"Ti–Ta": 3.01, "Ta–Ta": 3.12}, "lowest_mixture_of_other_formulas": [{"formula": "TiTaO4", "space_group": "I4_1md", "share_of_atoms": 0.667, "formation_energy_eV_per_atom": -3.238, "structure_is_from": "the Materials Project"}, {"formula": "Ta2O5", "space_group": "C2/c", "share_of_atoms": 0.233, "formation_energy_eV_per_atom": -3.196, "structure_is_by_analogy": true}, {"formula": "Ta4O5", "space_group": "P4_2/nmc", "share_of_atoms": 0.1, "formation_energy_eV_per_atom": -2.51, "structure_is_by_analogy": true}], "energy_above_that_mixture_meV_per_atom": 18}, "structure": {"cell": {"a": 4.814, "c": 9.144}, "sites": [["Ti", "2a", 0, 0, 0], ["Ta", "4e", 0, 0, 0.3292], ["O", "4f", 0.3139, 0.3139, 0], ["O", "8j", 0.2924, 0.2924, 0.3227]], "relaxed_in": "r²SCAN+U (U = 1.4 eV on Ti)", "before_relaxation": {"source": "a calculated one from the Alexandria database", "space_group": "P4_2/mnm", "cell": {"a": 4.837, "c": 9.067}, "sites": [["Ti", "2a", 0, 0, 0], ["Ta", "4e", 0, 0, 0.3298], ["O", "4f", 0.3039, 0.3039, 0], ["O", "8j", 0.2961, 0.2961, 0.3298]]}}, "notes_on_the_results": {"notes": ["Through its 6 O, Ti shares edges with 2 Ta, and corners with 8 Ta. Through its 6 O, Ta shares edges with 1 Ti and 1 Ta, and corners with 4 Ti and 4 Ta (Ta–O–Ta 137°).", "Another structure of this formula, one from the Materials Project in space group C2/m, lies 14 meV per atom above the crystal.", "Occupations of the d shells' natural orbitals, out of 1 for each spin, with U = 1.4 eV on Ti: Ti, majority 0.85, 0.80, 0.16 × 2, 0.06 and minority 0.14 × 2, 0.05 × 2, 0.04.", "The electrons with a U may settle in several states, and this is the lowest that a search found in this cell."]}, "run_times": {"relaxation_and_ground_state": ["The learned potential PET-MAD, first guess at the structure, which DFT may not use (18 atoms): 10 s on 4 vCPUs (AMD EPYC).", "r²SCAN+U single point, 15 runs: from 8 s (18 atoms, 100 k-points, light settings) to 29 s (36 atoms, 12 k-points, spin-polarised, light settings) on 4 vCPUs (AMD EPYC), summing to 4.5 min.", "r²SCAN+U single point, 6 runs (spin-polarised): from 12 s (18 atoms, 256 k-points) to 40 s (36 atoms, 96 k-points) on 16 vCPUs (AMD EPYC), summing to 2.4 min.", "r²SCAN+U search for the lowest filling of the orbitals, 2 runs (spin-polarised, light settings): 24 s (36 atoms, 12 k-points) and 4.3 min (18 atoms, 18 k-points) on 4 vCPUs (AMD EPYC).", "r²SCAN+U relaxation, 2 runs (18 atoms, 7 steps): 8 s (100 k-points) and 18 s (192 k-points, spin-polarised) on 16 vCPUs (AMD EPYC).", "r²SCAN+U single point with band energies, 4 runs (36 atoms, spin-polarised): from 19 s (45 k-points, bands at 16 k-points) to 1.7 min (96 k-points, bands at 91 k-points) on 16 vCPUs (AMD EPYC), summing to 3.2 min.", "r²SCAN+U+SOC single point with band energies (36 atoms, 45 k-points, bands at 16 k-points): 3.9 min on 16 vCPUs (AMD EPYC).", "Together these used 3.3 vCPU-hours."]}}